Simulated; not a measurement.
{"material": "amorphous Si₁₅As₅Te₅₀S₃₀", "nominal_atomic_percent": {"As": 5.0, "S": 30.0, "Si": 15.0, "Te": 50.0}, "how_its_cells_were_made": "A learned potential (a NEP) cooled 6 melts of about 100 atoms (starting temperature 1200 K) at 0.7 K/ps, under 0.3 GPa, and another, PET-MAD, annealed them. VASP, in r²SCAN+rVV10 without spin, then relaxed each glass's atoms and volume at 0 K. The melts were cooled under a load, which was chosen to bring six trial glasses near their measured densities. So fast a quench leaves more disorder than a real glass has, and the composition may really crystallise or unmix.", "caution": "Some of these results are doubtful; see the notes after them.", "cell": "Number 2 of 6. One cell's values scatter about the glass's.", "atoms_in_the_cell": {"As": 6, "S": 30, "Si": 15, "Te": 50}, "structure": {"method": "A learned potential's quench, last relaxed in r²SCAN+rVV10 by our DFT code.", "cubic_cell_side_angstrom": 14.916, "positions_angstrom": {"As": [[8.79, 7.08, 4.28], [8.22, 8.24, 6.41], [3.9, 14.85, 4.05], [0.82, 12.72, 12.16], [4.88, 9.54, 10.65], [7.42, 4.97, 4.57]], "S": [[13.88, 3.66, 14.16], [13.98, 6.87, 14.7], [11.41, 11.53, 13.33], [5.86, 10.32, 12.59], [1.24, 1.28, 14.77], [7.1, 2.3, 13.74], [10.79, 5.09, 14.78], [12.01, 5.8, 11.86], [1.27, 7.55, 11.45], [11.97, 9.62, 10.75], [3.43, 13.51, 13.77], [2.15, 5.13, 14.06], [3.77, 2.11, 12.68], [2.53, 8.78, 14.16], [14.39, 10.07, 13.47], [0.88, 13.28, 1.22], [13.28, 0.83, 2.05], [2.05, 10.95, 11.32], [8.3, 5.5, 12.39], [9.12, 8.8, 12.75], [8.84, 11.48, 10.92], [5.63, 14.66, 11.45], [13.9, 12.43, 10.83], [10.11, 2.86, 11.95], [6.71, 2.91, 10.58], [4.09, 0.16, 1.67], [6.89, 8.72, 9.92], [10.07, 0.94, 0.24], [13.14, 14.4, 14.03], [10.93, 13.08, 1.66]], "Si": [[8.06, 3.38, 12.16], [3.65, 0.03, 12.19], [13.03, 10.94, 12.05], [11.83, 14.8, 0.77], [2.45, 14.52, 0.48], [7.64, 9.82, 11.56], [5.8, 1.75, 12.14], [0.26, 5.13, 0.13], [12.68, 5.41, 13.87], [10.33, 10.35, 11.93], [1.28, 9.39, 12.54], [14.6, 0.02, 0.57], [2.6, 6.96, 13.04], [9.12, 14.16, 1.2], [10.3, 4.86, 12.71]], "Te": [[1.64, 4.99, 8.81], [6.77, 1.32, 6.97], [5.12, 4.71, 1.64], [4.95, 6.36, 12.41], [2.84, 2.04, 7.95], [0.94, 8.82, 2.8], [13.52, 3.1, 5.94], [4.76, 11.87, 9.26], [4.38, 6.54, 6.41], [3.01, 3.69, 5.64], [4.4, 14.76, 7.21], [4.59, 9.37, 6.1], [10.21, 8.12, 8.11], [0.85, 14.34, 6.71], [0.67, 4.48, 2.52], [13.72, 1.9, 9.69], [7.88, 14.64, 3.36], [14.86, 11.81, 6.1], [9.17, 10.52, 5.19], [7.64, 13.0, 14.48], [9.45, 13.06, 7.78], [12.3, 7.12, 4.95], [5.91, 12.38, 1.82], [11.69, 8.35, 2.56], [9.8, 1.76, 3.89], [2.41, 10.03, 7.71], [8.4, 3.74, 2.47], [3.87, 11.91, 4.2], [11.32, 14.65, 6.28], [8.96, 3.76, 6.36], [12.12, 4.39, 4.03], [0.34, 3.82, 10.91], [5.09, 2.52, 4.37], [6.59, 8.3, 3.38], [1.39, 0.57, 4.3], [0.6, 8.26, 6.34], [12.55, 12.71, 4.72], [14.41, 6.79, 8.33], [8.43, 0.36, 9.03], [1.8, 14.53, 10.55], [5.36, 5.39, 8.69], [2.98, 5.92, 2.94], [11.5, 10.18, 6.63], [3.04, 10.39, 2.05], [5.74, 6.94, 0.11], [11.88, 3.3, 8.26], [6.75, 11.68, 7.33], [7.6, 10.16, 1.5], [13.54, 10.36, 2.42], [8.09, 5.63, 8.3]]}}, "density": {"method": "The volume that VASP's r²SCAN+rVV10 gave after the learned potential's quench.", "known_error": "It was about 4% under the measured density in 32 chalcogenide glasses and films.", "g_per_cm3": 4.11}, "thermal_conductivity": {"method": "Calculated by the harmonic theory of Allen and Feldman, in r²SCAN+rVV10 without spin, by our plane-wave PAW DFT code. That relaxed the cell's atoms again at its volume, to 0.003 eV/Å, and found its force constants by perturbation theory, at 300 eV and Γ. They were interpolated to 4×4×4 wavevectors. The long-ranged forces of the Born charges are left out in this cell, and the levels there are smeared by 0.05 eV. A mode's diffusivity sums its couplings to the others by the heat flux, and we gave that sum's delta function a Gaussian's standard deviation of 0.43 meV, which is four spacings of the lower half of the modes. The modes have Bose–Einstein statistics, and the structure is frozen at every temperature. Anharmonicity, the long free paths of sound waves, any electrons' heat and a film's interfaces are left out.", "known_error": "It usually reads low, and it failed its check on changes. For about 35 chalcogenide glasses and films at room temperature, it gave a median of about 0.75 of the measured value, and 0.6 to 1.15 for eight in ten. Most bulk selenides read about 0.7, as did Ge₂Sb₂Te₅, the best-measured film, while one laboratory's films and two Te-rich glasses mostly read high. It followed the changes among bulk Ge–Ga–Se glasses, but among like tellurides it did worse than assuming none. Other temperatures are unchecked, and many such glasses soften or crystallise below 600 K.", "at_300_k_w_per_m_k": 0.134, "along_x_y_and_z_at_300_k_w_per_m_k": [0.183, 0.134, 0.0862], "by_temperature_w_per_m_k": {"100 K": 0.12, "150 K": 0.127, "200 K": 0.13, "250 K": 0.133, "300 K": 0.134, "400 K": 0.136, "500 K": 0.137, "600 K": 0.138}, "notes_on_the_results": {"cautions": ["Its response to a field was very uneven, or off by over 10% by the program's estimate, so it was run again without the field."]}}, "notes_on_the_results": {"caution": ["Some or all of this glass's cells have partly unmixed, into domains about as wide as a cell. So the values can depend on the cell's size, and needn't be a uniform glass's. "]}, "run_times": ["r²SCAN+rVV10 relaxation, perturbation theory with a field and Allen–Feldman sums in our DFT code (101 atoms): 944 s on 16 vCPUs (AMD EPYC).", "r²SCAN+rVV10 relaxation, perturbation theory and Allen–Feldman sums in our DFT code (101 atoms): 800 s on 16 vCPUs (AMD EPYC)."]}